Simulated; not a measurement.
{"formula": "CaGa2Se4", "space_group": "Fddd", "property": "point defect", "of": {"defect": "Ca vacancy", "site": ["Ca", "8b", 0.125, 0.125, 0.625]}, "method": {"name": "HSE06 supercell at one k-point, with the atoms held where r²SCAN left them after a search in PBEsol, and corrected for its size", "program": "VASP 6.6.1, with our DFT code for the band gap and the permittivities, and pydefect 0.10.1 for the correction", "known_error": "This sort of defect wasn't checked systematically, but donors' levels deeper than 0.1 eV were 0.3 eV from measured ones on average, and anion vacancies' 0.5 eV; it binds localised holes less deeply than our study in r²SCAN, by up to 2 eV in the widest gaps."}, "notes": ["VASP then ran HSE06 on six of the defect's structures and on the perfect cell, with the atoms held. Those are the states that were stable in r²SCAN or might become so, and the hybrid hasn't tested any other charge. The valence-band top is the perfect cell's highest level, moved by r²SCAN's step from its k-point to the true top, and the gap of 3.0 eV is HSE06's by our DFT code.", "The remaining notes are on the crystal's structure and ground state.", "The gap in r²SCAN is typically 20 to 30% too narrow, by our tests."], "caution": "Some of these results are doubtful; see the notes after them.", "values": {"host_band_gap_eV": 3.03, "stable_charges": [2, 0, -2], "transition_levels": [{"charges": "+2/0", "above_valence_band_eV": 0.61, "below_conduction_band_eV": 2.42}, {"charges": "0/-2", "above_valence_band_eV": 0.82, "below_conduction_band_eV": 2.22}]}, "structure": {"origin_choice": 2, "cell": {"a": 12.737, "b": 21.107, "c": 21.213}, "sites": [["Ca", "8a", 0.125, 0.125, 0.125], ["Ca", "8b", 0.125, 0.125, 0.625], ["Ca", "16g", 0.125, 0.125, 0.3729], ["Ga", "32h", 0.0848, 0.3044, 0.2497], ["Ga", "32h", 0.1237, 0.2612, 0.7506], ["Se", "32h", 0.0021, 0.0932, 0.2486], ["Se", "32h", 0.016, 0.083, 0.7514], ["Se", "32h", -0.0016, 0.2502, 0.1631], ["Se", "32h", 0.0016, 0.2501, 0.6636]], "relaxed_in": "r²SCAN", "starting_structure": "a measured one from the Crystallography Open Database"}, "ground_state": {"method": "r²SCAN", "program": "our DFT code", "energy_above_hull_meV_per_atom": 0, "magnetic_order": "none"}, "notes_on_the_results": {"notes": ["Charges from +4 to −2 were calculated, in a supercell of 56 atoms whose images lie 12.3 Å apart. There, at one mean-value k-point, away from Γ, VASP relaxed 48 defect structures with PBEsol, and then, with r²SCAN, the best at each charge that the defect held. A relaxation stops, often at its first step in the second functional, once it is predicted to gain under 4 meV more in the first or 8 meV in the second, and that gain is counted. One that runs out of steps may have up to 50 meV left. The size correction (after Kumagai and Oba) uses a static permittivity of 9.8 to 12.6 by axis. Of three sites it is on the one that is lowest at a charge of −2, by 0.02 and 0.03 eV in PBEsol. Its other charges were started only there, and on another site its levels may differ.", "A hybrid can put a charge's structures and spins in another order than r²SCAN does, and tends to favour bonds between anions. So any other one that r²SCAN had relaxed was to be repeated too, if by r²SCAN's differences of energy it would come within 0.2 eV of being stable in HSE06, within 0.5 eV at a charge that HSE06 hadn't yet run, or within 0.8 eV where it has more such bonds than r²SCAN's choice. None came so near.", "As the Fermi level rises through the gap, the defect's charge goes from +2 to 0, then −2. (+2/0) lies 0.61 eV above the valence-band top and 2.42 eV below the conduction-band bottom. It takes more than one electron at once (negative U), and there the charge +1 lies 0.61 eV higher. (0/−2) lies 0.82 eV above the valence-band top and 2.22 eV below the conduction-band bottom. It takes more than one electron at once (negative U), and there the charge −1 lies 0.33 eV higher.", "At a charge of −2, its 8 nearest Se (at first 3.15 to 3.18 Å away) move about 0.05 Å outwards. At a charge of 0, one Se atom nearby moves 1.5 Å, and then has 1 Se at 2.46 Å and 2 Ga at 2.53 to 2.65 Å. At a charge of +2, one Se atom nearby moves 4.2 Å, into the empty site, and then has 3 Se at 2.46 to 2.81 Å.", "With self-interaction taken out, the study in r²SCAN traps a hole 0.78 eV from the valence-band top, at a charge of −1. Methods can differ by half an eV or more on such a carrier, even on one structure.", "Where this defect's charge is +2, an atom has left its site, or a carrier lies some way off, so the defect has no clear centre. The size correction's point charge is then put at whichever of several places, among the defect's parts, makes the correction largest. One point charge describes so extended a defect only roughly, so that energy and its levels are less sure.", "At a charge of +4, +2 and 0 at least one starting structure didn't settle, or rearranged the whole cell, and is left out. At a charge of 0 or above, the vacancy's holes can bond the anions around it in many ways. So further starting structures brought those anions together, or moved one towards the empty site. The most promising new structures, if any, were also relaxed in r²SCAN, and count where it finds them clearly lower. A still lower one isn't ruled out.", "At a charge of +2 it has in effect become Se on Ca's site beside a vacancy of Se. No barrier to that change was calculated, so a plain vacancy may persist, with other levels. Only the nearest neighbours are listed, so longer bonds may be left out.", "HSE06 often makes so wide a gap too narrow, by a few tenths of an eV or, in the widest, by over 2 eV, so levels may lie further from one edge or both than is given, and one just inside the true gap may be missed.", "The remaining notes are on the crystal's structure and ground state.", "An estimate puts this formula's other structure higher. It rests on a stored DFT result in our DFT code's r²SCAN+rVV10, shifted by a fit to the scale of our DFT code's r²SCAN. Only the shift depends on a structure that a learned potential relaxed."]}, "run_times": {"this_property": ["Our DFT code, r²SCAN single point (56 atoms, 2×2×2 k-mesh): 39 s on 4 vCPUs (AMD EPYC).", "Our DFT code, HSE06 single point with band energies (56 atoms, 4 k-points, bands at 3 k-points): 15 min on 32 vCPUs (AMD EPYC).", "Our DFT code, r²SCAN single point with band energies (56 atoms, 3×3×3 k-mesh, bands at 4 k-points): 35 s on 16 vCPUs (AMD EPYC).", "Our DFT code, r²SCAN DFPT Γ-point phonons, permittivity and Born charges with their ground state (56 atoms, 16 k-points, further k-points of its own for the field's response): 9.6 min on 16 vCPUs (AMD EPYC).", "pydefect, finite-size charge corrections, 59 runs: 2 to 8 s each on 4 vCPUs, summing to 3.0 min.", "Its runs, timed or not, include those on the perfect crystal, and the semilocal search for the defect's structures."]}}